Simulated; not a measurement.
{"formula": "K2UBrCl6", "space_group": "P1", "property": "Bader charges", "method": {"name": "r²SCAN+U (U = 1 eV on uranium), with Bader's analysis of the density", "program": "our DFT code", "known_error": "In our tests on over 100 crystals, our DFT code's and VASP's mean charges of an element differed by 0.01 e in the median, and by about 0.3 e at most, in perchlorates, where our DFT code's match a calculation with all the electrons."}, "notes": ["Sites are numbered by element in the order of the structure's list, and are given only where an element's atoms differ by 0.05 e or more.", "A Bader charge is not an oxidation state: in a salt it's usually smaller, and in an alloy it also counts how the atoms share the space.", "Our own script averages the atoms' charges, and gives any maximum of the density on a bond between two like atoms of a non-metal or metalloid to those atoms.", "The values leave out spin–orbit coupling.", "The remaining notes are on the crystal's structure and ground state.", "The ground state's moments on uranium are the spins alone, without the orbital moments that spin–orbit coupling brings. The real moments on uranium, and their order, may be quite different, or they may vanish.", "In our tests on UO₂, CeO₂ and CeF₃, the gap in r²SCAN+U was about 1 to 3 eV too narrow (against the measured gaps in Chen and Kaltsoyannis, J. Phys. Chem. C 126, 11426, 2022; Lukens et al., Chemical Science, 2023; and Itoh et al., Journal of Luminescence, 2009).", "With spin–orbit coupling a gap in r²SCAN+U is usually too narrow, so it needn't be nearer the real one than the gap without.", "r²SCAN+U can choose the wrong magnetic order, or give one to a crystal that really has none."], "caution": "The crystal's structure or ground state is in some doubt; see the notes after the results.", "structure": {"cell": {"a": 6.029, "b": 7.571, "c": 8.259, "alpha": 97.47, "beta": 101, "gamma": 96.8}, "sites": [["K", "1a", 0, 0, 0], ["K", "1a", 0.363, 0.2244, 0.6041], ["U", "1a", 0.0684, 0.6493, 0.4173], ["Br", "1a", 0.511, 0.1237, 0.9556], ["Cl", "1a", 0.2302, 0.402, 0.2602], ["Cl", "1a", 0.3235, 0.8896, 0.3194], ["Cl", "1a", 0.3807, 0.6546, 0.6701], ["Cl", "1a", 0.7663, 0.6536, 0.1639], ["Cl", "1a", 0.8363, 0.4026, 0.5243], ["Cl", "1a", 0.9202, 0.9032, 0.5835]], "relaxed_in": "r²SCAN+U (U = 1 eV on uranium)", "starting_structure": "a calculated one from the Alexandria database"}, "values": {"mean_charges_e": {"K": 0.88, "U": 2.53, "Br": -0.81, "Cl": -0.58}, "charges_of_unlike_sites_e": {"Cl1": -0.57, "Cl2": -0.59, "Cl3": -0.56, "Cl4": -0.54, "Cl5": -0.6, "Cl6": -0.61}, "mean_basin_volumes_Å3": {"K": 22.6, "U": 17.4, "Br": 50.0, "Cl": 34.6}}, "ground_state": {"method": "r²SCAN+U", "program": "our DFT code", "energy_above_hull_meV_per_atom": 55, "magnetic_order": "ferromagnetic", "kind_of_order_is_decided_in_this_method": false}, "notes_on_the_results": {"notes": ["The basins leave out 12% of the cell, where the density is under 0.001 electrons per bohr³.", "The remaining notes are on the crystal's structure and ground state.", "The magnetic order is undecided, since the lowest states are too close to rank with confidence."]}, "run_times": {"this_property": ["Our DFT code, r²SCAN+U single point with Bader charges (10 atoms, 120 k-points, spin-polarised): 91 s on 16 vCPUs (Intel Xeon)."]}}